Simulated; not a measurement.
{"formula": "Ca2PdZn7", "space_group": "P-4m2", "property": "electric field gradients and quadrupole couplings", "method": {"name": "r²SCAN", "program": "our DFT code", "known_error": "In our tests on 74 crystals, 83 quadrupole couplings of various elements lay typically 10% from the measured ones, and within 25% four times in five, though small ones can be far off."}, "notes": ["The gradients are for atoms at rest. Vzz is the tensor's principal value of largest size. A coupling is the size of eQVzz/h, for the isotope's tabulated quadrupole moment Q (Stone, IAEA, INDC(NDS)-0833, 2021). A site's number counts its element's sites in the structure's order.", "The gradient at Pd is what is left of large parts that cancel. In our repeats of gradients over 0.3 × 10²¹ V/m² that passed our other checks, our DFT code's and VASP's sizes differed by over a quarter at 3 of 36 sites of Pd and 12 of 55 of Pt."], "caution": "Some of these results are doubtful; see the notes after them.", "structure": {"cell": {"a": 4.135, "c": 10.785}, "sites": [["Ca", "2g", 0, 0.5, 0.2521], ["Pd", "1a", 0, 0, 0], ["Zn", "1b", 0.5, 0.5, 0], ["Zn", "1c", 0.5, 0.5, 0.5], ["Zn", "1d", 0, 0, 0.5], ["Zn", "2g", 0, 0.5, 0.6352], ["Zn", "2g", 0, 0.5, 0.8646]], "relaxed_in": "r²SCAN", "starting_structure": "a calculated one from the Alexandria database"}, "values": {"sites": {"Ca": {"Vzz_1e21_V_per_m2": 0.51, "asymmetry": 0.48, "isotope": "43Ca", "quadrupole_coupling_size_MHz": 0.507, "highest_NQR_line_MHz": 0.106}, "Pd": {"Vzz_1e21_V_per_m2": 1.0, "asymmetry": 0.0, "isotope": "105Pd", "quadrupole_coupling_size_MHz": 16.0, "highest_NQR_line_MHz": 4.79}, "Zn1": {"Vzz_1e21_V_per_m2": 0.3, "asymmetry": 0.0, "Vzz_axis": "along c", "isotope": "67Zn", "quadrupole_coupling_size_MHz": 0.877, "highest_NQR_line_MHz": 0.263}, "Zn2": {"Vzz_1e21_V_per_m2": -1.68, "asymmetry": 0.0, "Vzz_axis": "along c", "isotope": "67Zn", "quadrupole_coupling_size_MHz": 4.97, "highest_NQR_line_MHz": 1.49}, "Zn3": {"Vzz_1e21_V_per_m2": -1.71, "asymmetry": 0.0, "Vzz_axis": "along c", "isotope": "67Zn", "quadrupole_coupling_size_MHz": 5.04, "highest_NQR_line_MHz": 1.51}, "Zn4": {"Vzz_1e21_V_per_m2": -0.81, "asymmetry": 0.34, "Vzz_axis": "along c (towards a neighbouring Zn)", "isotope": "67Zn", "quadrupole_coupling_size_MHz": 2.4, "highest_NQR_line_MHz": 0.705}, "Zn5": {"Vzz_1e21_V_per_m2": -2.59, "asymmetry": 0.95, "Vzz_axis": "along c (towards a neighbouring Zn)", "isotope": "67Zn", "quadrupole_coupling_size_MHz": 7.64, "highest_NQR_line_MHz": 2.04}}}, "ground_state": {"method": "r²SCAN", "program": "our DFT code", "energy_above_hull_meV_per_atom": 48, "magnetic_order": "none"}, "notes_on_the_results": {"notes": ["At Zn1, a coarser mesh of k-points changes the gradient by 19%.", "At Zn4, a coarser mesh of k-points changes the gradient by 12%.", "At Ca and Pd, a coarser mesh of k-points may change the gradient by up to a quarter, or by 0.04 × 10²¹ V/m² where it is small.", "Where the asymmetry is near 1, Vzz's sign and axis say little."]}, "run_times": {"this_property": ["Our DFT code, r²SCAN single point with electric field gradients (10 atoms, 2,250 k-points): 25 s on 16 vCPUs (AMD EPYC).", "Our DFT code, r²SCAN single point with electric field gradients (10 atoms, 968 k-points): 47 s on 4 vCPUs (AMD EPYC).", "Together these used 9.8 vCPU-minutes."]}}